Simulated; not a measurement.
{"material": "amorphous B₅₆H₄₄ at 1.771 g/cm³", "family": "covalent amorphous films", "design": {"base": "B", "second": "H", "second_percent": 44, "third": null, "third_percent": 0, "fourth": null, "fourth_percent": 0, "packing": 96}, "nominal_atomic_percent": {"B": 56.0, "H": 44.0}, "method": "One cell of this glass, which learned potentials quenched from the melt and DFT then relaxed. One cell's values scatter about the glass's. Springs hindered gas molecules from forming while it was hot, and where there is Si they also hinder any O from bonding to C or H. The density is an input. So fast a quench leaves far more dangling bonds than a real film has, and the composition may really crystallise or unmix. VASP then calculated the cells in r²SCAN+rVV10 at one k-point, without spin. A learned potential proposes how the ions follow a strain or a field, and directions in which it slides are pinned. That can leave one cell's modulus a fifth too high. The moduli are Voigt's averages, an upper bound. Neighbours are counted within 0.4 Å of the sum of their covalent radii but not across four-membered rings, and their means are over the atoms other than hydrogen. The mean bond length averages each kind of bond's median, and leaves out bonds to hydrogen. The formation energy is from the elements' crystals and molecules, with no correction. The electrons' responses are plain r²SCAN's. The spectrum is of independent electrons on a finer mesh, with the empty bands raised by HSE06's shift. The index is at 633 nm, from ε∞ in a finite field, with that spectrum's dispersion.", "check_against_measurements": {"summary": "Against measurements on deposited films, at their measured densities, this method's mean error, and its root-mean-square error in a change, were: Young's modulus 15% high and 31% (9 cases, and 4 with no value); index 31% high and 76% (10 cases, and 7 with no value); dielectric constant κ 4% low and 23% (13 cases, and 1 with no value). Over amorphous materials of all sorts, they were 1% high and 2% for 50 bond lengths, and 1% high and 13% for 53 coordination numbers. The index did no better than predicting no change. No formation energy or thermal conductivity was compared.", "properties": {"Young's modulus": {"bar": "missed, with an error in a change of 31%, against a bar of 22% and 143% for predicting no change", "least_change_taken_as_resolved": "37%"}, "dielectric constant κ": {"bar": "missed, with an error in a change of 23%, against a bar of 15% and 40% for predicting no change", "least_change_taken_as_resolved": "27%"}, "mean bond length": {"bar": "missed, with an error in a change of 2.7% among films, against a bar of 2% and 22% for predicting no change", "least_change_taken_as_resolved": "4%"}, "mean coordination number": {"bar": "missed, with an error in a change of 13% (15% among films), against a bar of 10% and 69% for predicting no change", "least_change_taken_as_resolved": "17%"}}, "failed": {"refractive index": "an error in a change of 76%, against a bar of 3.5% and 18% for predicting no change"}}, "atoms_in_the_cell": {"B": 82, "H": 64}, "density_g_per_cm3": 1.771, "youngs_modulus_gpa": 134.696, "mean_coordination": 6.256, "mean_bond_length_angstrom": 1.761, "formation_energy_ev_per_atom": 0.062, "pressure_gpa": 14.698, "bulk_modulus_gpa": 112.661, "shear_modulus_gpa": 51.777, "hse06_gap_between_levels_at_gamma_ev": 0.349, "failures": ["It gave no response to a field. Its gap in r²SCAN is under 0.25 eV, which is too narrow for a finite field."], "structure_from_the_learned_potential": {"cubic_cell_side_angstrom": 9.625, "positions_angstrom": {"B": [[6.242, 4.35, 2.082], [6.459, 1.804, 9.599], [3.873, 3.257, 3.251], [4.896, 2.277, 8.928], [2.342, 0.061, 0.32], [3.999, 3.18, 0.457], [8.283, 5.842, 7.695], [0.896, 7.755, 1.923], [3.461, 7.004, 9.034], [2.267, 4.444, 6.583], [7.849, 2.756, 9.082], [0.763, 4.305, 4.029], [8.014, 6.247, 4.989], [1.161, 1.947, 6.244], [7.439, 8.131, 3.435], [9.217, 5.899, 6.233], [2.271, 7.555, 7.98], [0.286, 3.065, 5.162], [5.575, 7.257, 6.43], [4.91, 4.653, 0.77], [2.305, 2.755, 7.202], [5.934, 0.658, 5.931], [9.01, 8.841, 6.328], [6.011, 5.012, 8.739], [7.864, 2.077, 1.037], [5.023, 9.044, 4.937], [0.631, 7.908, 8.633], [7.661, 5.17, 6.295], [2.355, 8.789, 1.925], [7.811, 0.272, 3.783], [3.682, 3.136, 6.152], [5.161, 1.098, 4.49], [3.594, 4.791, 5.577], [6.285, 1.155, 3.177], [9.324, 7.425, 5.482], [3.346, 8.679, 8.826], [0.848, 3.513, 6.78], [0.734, 4.784, 5.683], [9.162, 7.427, 7.435], [6.328, 8.002, 7.739], [1.031, 2.688, 3.575], [2.603, 2.158, 3.268], [6.559, 9.239, 2.537], [7.886, 8.721, 7.643], [6.532, 7.572, 4.924], [1.533, 6.176, 1.347], [4.986, 1.868, 0.945], [5.713, 8.021, 3.477], [8.684, 3.551, 0.742], [1.772, 1.479, 4.652], [0.643, 0.041, 9.347], [3.551, 4.787, 3.901], [1.829, 9.131, 8.33], [3.141, 6.304, 0.854], [0.399, 6.898, 0.407], [6.461, 5.487, 0.703], [2.237, 3.868, 3.082], [2.115, 5.19, 4.677], [7.64, 4.524, 9.319], [6.803, 1.557, 4.718], [4.551, 3.667, 4.745], [6.393, 6.032, 5.599], [6.274, 3.256, 8.375], [4.707, 3.965, 8.765], [3.627, 8.018, 0.888], [6.582, 8.745, 6.208], [0.946, 9.49, 1.387], [6.513, 6.106, 7.49], [9.481, 8.454, 0.594], [7.756, 3.336, 2.197], [2.822, 1.624, 6.039], [3.779, 2.063, 4.598], [5.077, 9.572, 3.279], [6.352, 2.317, 1.941], [3.067, 6.606, 3.728], [7.831, 4.868, 1.463], [1.836, 6.261, 9.235], [2.623, 7.161, 2.213], [7.673, 0.439, 5.707], [7.987, 8.478, 5.011], [4.853, 3.242, 1.932], [7.651, 7.214, 8.34]], "H": [[7.995, 0.029, 8.343], [4.538, 0.837, 1.236], [2.568, 9.316, 2.942], [4.647, 3.013, 6.807], [6.734, 9.121, 1.379], [8.869, 0.626, 3.406], [0.962, 5.277, 1.779], [8.39, 5.693, 2.068], [5.506, 1.083, 6.937], [8.668, 5.016, 8.593], [3.98, 8.756, 5.384], [3.308, 0.655, 6.476], [2.102, 4.172, 1.969], [4.212, 9.281, 8.33], [6.337, 6.637, 0.929], [0.143, 3.623, 7.705], [6.605, 0.698, 9.202], [0.006, 4.895, 3.362], [8.171, 5.786, 3.927], [4.006, 5.445, 1.257], [3.951, 4.484, 8.054], [4.408, 1.491, 8.223], [8.365, 1.171, 6.327], [8.159, 3.278, 3.287], [0.544, 0.704, 2.094], [2.824, 3.213, 0.521], [4.148, 5.765, 3.402], [5.19, 7.128, 2.925], [0.236, 3.632, 0.638], [0.436, 1.246, 6.806], [4.377, 6.495, 8.52], [7.614, 7.225, 9.5], [6.073, 4.926, 3.099], [2.323, 7.253, 6.839], [5.755, 5.316, 4.964], [7.185, 2.646, 4.888], [8.493, 2.322, 8.204], [8.439, 1.096, 1.281], [0.694, 7.57, 4.866], [2.796, 1.138, 0.383], [4.077, 0.028, 2.701], [5.67, 8.484, 8.57], [1.911, 6.42, 4.46], [9.113, 6.19, 0.408], [6.47, 3.074, 7.23], [5.71, 3.661, 4.799], [0.282, 7.606, 2.919], [8.775, 2.791, 5.119], [7.574, 4.01, 6.177], [0.103, 1.009, 8.963], [0.387, 9.416, 6.286], [3.56, 7.28, 4.543], [4.126, 5.643, 6.15], [1.431, 0.367, 4.411], [2.477, 5.21, 7.421], [8.084, 7.408, 2.787], [0.29, 2.283, 2.765], [1.518, 5.241, 8.754], [2.677, 1.499, 2.312], [1.856, 0.163, 7.381], [8.339, 8.55, 0.816], [4.741, 8.305, 1.127], [2.439, 2.542, 8.345], [4.412, 7.247, 6.485]]}}, "structure_relaxed_by_dft": {"cubic_cell_side_angstrom": 9.625, "positions_angstrom": {"B": [[6.271, 4.31, 2.121], [6.466, 1.819, 0.013], [3.86, 3.336, 3.293], [4.861, 2.135, 8.981], [2.166, 0.319, 9.551], [3.971, 3.091, 0.531], [8.266, 5.778, 7.687], [1.006, 7.974, 1.785], [3.306, 6.825, 9.014], [2.234, 4.446, 6.665], [7.8, 2.856, 9.068], [0.706, 4.219, 4.07], [7.876, 6.069, 4.971], [1.208, 1.93, 6.086], [7.482, 8.114, 3.415], [9.159, 5.848, 6.163], [1.892, 7.338, 8.134], [0.186, 3.141, 5.257], [6.016, 7.37, 6.97], [4.954, 4.577, 0.799], [2.301, 2.764, 7.207], [5.982, 0.692, 5.961], [9.083, 8.803, 6.17], [6.043, 4.83, 8.758], [7.891, 2.077, 1.027], [5.117, 8.962, 5.037], [0.368, 8.119, 8.563], [7.605, 5.014, 6.325], [2.542, 8.895, 1.323], [7.824, 0.269, 3.726], [3.633, 3.303, 6.216], [5.154, 1.111, 4.515], [3.488, 4.959, 5.6], [6.257, 1.127, 3.164], [9.21, 7.322, 5.291], [3.183, 8.597, 9.015], [0.833, 3.487, 6.795], [0.731, 4.782, 5.695], [9.115, 7.291, 7.254], [6.727, 8.706, 7.836], [1.053, 2.522, 3.857], [2.634, 2.171, 3.296], [6.514, 9.212, 2.531], [8.484, 8.641, 7.837], [6.605, 7.542, 4.943], [1.458, 6.281, 1.426], [4.953, 1.763, 0.99], [5.741, 7.946, 3.51], [8.734, 3.558, 0.737], [2.162, 1.304, 4.654], [0.508, 0.178, 9.099], [3.528, 4.877, 3.923], [1.753, 9.081, 8.145], [3.106, 6.162, 0.908], [0.414, 6.962, 0.281], [6.463, 5.449, 0.715], [2.186, 3.88, 3.152], [2.028, 5.201, 4.565], [7.729, 4.592, 9.394], [6.802, 1.598, 4.681], [4.527, 3.796, 4.821], [6.357, 6.052, 5.746], [6.159, 3.062, 8.338], [4.7, 3.828, 8.791], [3.782, 7.721, 0.817], [6.563, 8.784, 6.072], [0.975, 0.031, 1.14], [6.56, 5.814, 7.465], [9.444, 8.55, 0.541], [7.803, 3.313, 2.221], [2.942, 1.652, 6.133], [3.829, 2.121, 4.64], [5.032, 9.479, 3.385], [6.393, 2.313, 1.906], [2.964, 6.784, 3.702], [7.876, 4.885, 1.514], [1.822, 5.963, 9.395], [2.662, 7.304, 2.123], [7.76, 0.461, 5.646], [7.974, 8.575, 4.969], [4.869, 3.166, 2.003], [7.445, 7.182, 8.172]], "H": [[7.743, 9.599, 8.187], [4.531, 0.723, 1.297], [2.954, 0.053, 2.098], [4.636, 3.3, 6.89], [6.633, 9.088, 1.365], [8.867, 0.6, 3.301], [0.812, 5.549, 2.055], [8.416, 5.746, 2.096], [5.543, 1.147, 6.945], [8.75, 5.111, 8.652], [4.128, 8.615, 5.574], [3.495, 0.763, 6.666], [1.993, 4.179, 2.036], [4.119, 9.056, 8.451], [6.328, 6.6, 0.953], [0.152, 3.58, 7.747], [6.726, 0.721, 9.345], [9.547, 4.719, 3.359], [7.955, 5.63, 3.892], [3.983, 5.313, 1.354], [3.853, 4.419, 8.197], [4.358, 1.334, 8.296], [8.37, 1.192, 6.371], [8.208, 3.224, 3.31], [0.718, 0.859, 1.924], [2.802, 3.187, 0.629], [4.014, 5.898, 3.379], [5.228, 7.038, 2.967], [0.29, 3.581, 0.625], [0.549, 1.128, 6.593], [4.098, 6.367, 8.286], [7.428, 7.177, 9.347], [6.072, 4.89, 3.131], [1.983, 6.982, 7.002], [5.442, 5.707, 5.144], [7.102, 2.701, 4.885], [8.412, 2.457, 8.142], [8.447, 1.081, 1.257], [0.5, 7.402, 4.556], [2.684, 1.353, 9.57], [3.978, 9.499, 2.911], [5.918, 9.097, 8.581], [1.74, 6.38, 4.153], [9.07, 6.32, 0.317], [6.391, 2.916, 7.194], [5.694, 3.843, 4.872], [0.458, 8.026, 2.832], [8.689, 2.859, 5.196], [7.588, 3.855, 6.238], [9.535, 1.121, 8.721], [0.522, 9.23, 5.971], [3.346, 7.374, 4.637], [3.913, 5.916, 6.132], [2.032, 0.135, 4.424], [2.417, 5.195, 7.519], [8.173, 7.425, 2.766], [0.259, 2.06, 3.121], [1.486, 4.895, 9.024], [2.651, 1.578, 2.282], [1.964, 9.388, 7.042], [8.304, 8.581, 0.83], [4.92, 7.969, 0.981], [2.438, 2.608, 8.355], [4.884, 7.552, 7.223]]}}, "run_times": ["melt and quenches on learned NEPs in LAMMPS, and an anneal on PET-MAD-S 1.6, 6 runs (144 to 146 atoms): 5,382 to 9,345 s each on 4 vCPUs (AMD EPYC, Intel Xeon).", "r²SCAN+rVV10 relaxation in VASP, 3 runs (144 to 146 atoms): 457 to 655 s each on 16 vCPUs (AMD EPYC, Intel Xeon).", "r²SCAN response to a field in VASP, with no result: 32 s on 16 vCPUs (Intel Xeon).", "r²SCAN+rVV10 elastic constants in VASP, 3 runs (144 to 146 atoms): 489 to 1,118 s each on 16 vCPUs (AMD EPYC).", "HSE06 levels in VASP, 2 runs (144 to 146 atoms): 32 to 58 s each on 16 vCPUs (AMD EPYC).", "r²SCAN optical spectrum in VASP, 2 runs (144 to 146 atoms): 157 to 251 s each on 16 vCPUs (AMD EPYC, Intel Xeon).", "r²SCAN response to a field in VASP (144 atoms): 968 s on 16 vCPUs (AMD EPYC).", "r²SCAN+rVV10 force constants in VASP (144 atoms): 712 s on 16 vCPUs (AMD EPYC)."]}